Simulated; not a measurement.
{"material": "amorphous SiO₂/largely crystalline HfO₂ with an oxide layer of 50% Pr and 50% Zr", "family": "dipole layers between amorphous silica and largely crystalline hafnia", "design": {"dopant": "Zr", "codopant": "Pr", "share": 50}, "added_cations_1e14_per_cm2": {"Pr": 3.63, "Zr": 3.63}, "method": "Learned potentials made this structure. NEP89 quenched the two films, and PET-MAD relaxed them, and then, with every mass set to 25 u, melted the middle of the stack at 5000 K, held it at 3200 K for 4.5 ps, cooled it to 1400 K in 9 ps and then to 100 K, and relaxed it. r²SCAN in our DFT code at 500 eV (PAW, Γ point, dipole correction) then relaxed it for up to 12 steps, towards 0.12 eV/Å. Atoms tagged 0 stayed where the potentials put them, and those tagged 2 moved as one body. The undoped stacks' and crystalline oxides' values were calculated beforehand in our DFT code, with the same PAW files. A threshold shift is the vacuum step of a blank, which is the same stack with a layer of HfO₂, less this stack's. The learned potential is poor for open 4f shells, so it melted La in place of Pr, and only the DFT relaxation tells the two apart. There Pr is trivalent, with its 4f electrons held in the core, so their levels are left out of the gap.", "check_against_measurements": "This method missed its check: for six elements, differences between mean shifts were 0.32 V off, where 0.25 was allowed and predicting no change gives 0.44. That supports a large change's direction, and not its size. The other quantities are unchecked. No measured shift was compared for Pr. No measured shift was compared for Zr.", "limits": "There is no silicon channel, gate metal or fixed charge, and the layer was put at the interface by hand. The potentials have no explicit long-range electrostatics. PET-MAD's energies favour large dipoles more than r²SCAN's do, so it probably exaggerates differences between layers. The slab's free faces can set its gap. The melt's height is fixed by an assumed volume for each oxide, which the added thickness mostly repeats.", "note": "This is one small glass. Its step scatters from glass to glass by 0.6 to 1.2 V, depending on the layer, so only the mean of many is a prediction. A state's shares are as our DFT code divides it among the atoms, and another division would give other shares.", "caution": "Some of these results are doubtful; see the notes after them.", "zero_of_the_shifts": "The blank only adds HfO₂ to HfO₂, which should shift nothing, yet its vacuum step lies 0.26 ± 0.05 V from that of the stack with no layer, for an unknown cause. So the zero of these shifts is unsure by about that much, and those from the blank were mostly more negative than the measured ones.", "threshold_shift_of_all_cells_V": {"mean": -0.477, "standard_error": 0.066, "cells": 127, "mean_from_the_stack_with_no_layer": -0.214}, "r2SCAN": {"vacuum_step_hafnia_less_silica_eV": -0.741, "slab_gap_eV": 4.002, "highest_filled_state_shares": {"O": 0.96, "Si": 0.0, "Hf": 0.04, "Zr": 0.0, "Pr": 0.0}, "lowest_empty_state_shares": {"O": 0.37, "Si": 0.03, "Hf": 0.06, "Zr": 0.52, "Pr": 0.02}, "threshold_shift_V": -1.12, "largest_force_left_eV_per_angstrom": 0.099, "dopants": {"Pr": {"effective_coordination_number": 5.89, "oxygen_bond_angstrom": 2.436, "share_of_its_oxygens_on_Si": 0.3, "share_of_its_oxygens_on_Hf": 0.57}, "Zr": {"effective_coordination_number": 5.02, "oxygen_bond_angstrom": 2.061, "share_of_its_oxygens_on_Si": 0.63, "share_of_its_oxygens_on_Hf": 0.21}}, "Si_O_Si_bridges": 41, "oxygens_on_one_Si": 14, "O_O_bonds": 0}, "structure_from_the_learned_potentials": {"cell_angstrom": [10.5, 10.5, 29.0], "elements": "O O O O Si O Si O O O O O Si O O Si Si Si O Si Si O O O Si O Si O O Si O O O Si O O O O O Si Si O O Si O O O O O Si Si O O O O O O Si Si O Si O O O Si Si O O Si O O Si O Hf Hf O O O O O O O O O O O O Hf O O Hf Hf O O O Hf Hf O O Hf O Hf Hf O Hf Hf Hf Hf O O Hf O Hf O O O O O O O O O O Hf O O O O Hf Hf Hf Hf O O O O Hf O Hf O O Hf O O O Zr O O O Pr O Pr Zr Pr O O O Zr O Pr O O O O Zr O", "tags": "0100111100100001010001101111000100100000111011001000101111110001101011012121122222111221122212221112111211211122221211112111212221121222222121111111111111111111111111", "positions_angstrom": [[7.958, 3.794, 7.671], [8.377, 6.752, 10.383], [5.118, 6.359, 5.37], [9.864, 5.05, 6.12], [2.904, 9.708, 9.559], [0.812, 2.771, 9.786], [3.383, 3.702, 11.177], [6.363, 8.41, 14.539], [9.252, 0.925, 7.822], [0.346, 1.408, 5.689], [4.405, 4.822, 11.792], [6.62, 9.999, 7.684], [1.799, 3.466, 8.633], [5.679, 4.941, 7.459], [5.818, 0.955, 5.512], [0.938, 5.516, 11.967], [1.825, 1.175, 6.366], [8.015, 8.338, 10.195], [1.164, 7.209, 6.577], [4.845, 2.131, 6.062], [5.746, 4.946, 5.827], [6.574, 3.486, 9.741], [8.316, 1.495, 10.069], [1.703, 10.051, 6.372], [0.955, 1.288, 10.475], [6.412, 8.511, 9.915], [8.029, 3.104, 10.421], [7.922, 3.408, 12.024], [5.318, 7.782, 7.7], [0.31, 5.913, 7.151], [3.46, 8.271, 6.026], [10.456, 0.101, 10.004], [8.858, 8.914, 8.851], [5.643, 9.071, 8.634], [8.95, 9.502, 14.425], [2.117, 8.838, 8.451], [7.311, 4.863, 5.362], [4.976, 3.59, 5.31], [1.847, 2.175, 7.654], [2.095, 8.552, 6.852], [9.532, 5.851, 9.683], [6.623, 0.974, 13.938], [2.484, 7.872, 15.127], [9.296, 1.217, 6.192], [2.361, 0.655, 9.979], [3.124, 3.831, 9.552], [4.357, 10.012, 8.951], [9.771, 6.56, 8.177], [9.084, 4.297, 9.894], [6.4, 3.652, 8.143], [5.002, 7.804, 6.1], [8.697, 2.614, 5.616], [0.446, 6.045, 10.524], [8.28, 0.032, 5.643], [8.215, 9.096, 11.6], [7.722, 4.09, 19.732], [3.093, 8.835, 10.903], [9.074, 0.186, 9.21], [8.976, 8.193, 15.406], [10.168, 4.87, 12.749], [6.719, 10.214, 6.047], [3.318, 1.574, 5.789], [5.481, 2.404, 7.572], [8.818, 6.685, 14.642], [2.916, 6.984, 13.886], [8.514, 4.124, 6.174], [3.848, 2.292, 11.756], [6.064, 8.851, 5.422], [4.879, 4.823, 13.352], [8.114, 8.366, 16.724], [1.253, 4.799, 7.884], [3.848, 9.189, 12.288], [6.315, 2.441, 21.866], [1.726, 7.921, 17.186], [7.779, 2.439, 23.259], [10.091, 7.483, 20.031], [10.232, 4.297, 19.996], [1.062, 5.942, 21.869], [1.062, 9.446, 21.866], [1.064, 2.445, 21.876], [9.037, 9.455, 21.668], [3.826, 7.695, 23.625], [7.242, 2.559, 17.769], [0.745, 1.431, 12.058], [0.915, 4.227, 15.042], [6.632, 4.187, 23.688], [3.789, 9.456, 21.67], [0.879, 0.94, 18.064], [5.122, 0.799, 20.055], [3.824, 4.193, 23.636], [5.202, 7.69, 22.159], [7.784, 5.938, 23.258], [10.135, 1.569, 14.608], [1.387, 7.694, 23.678], [9.04, 2.442, 21.677], [5.196, 0.692, 22.158], [8.601, 5.973, 19.474], [5.757, 9.877, 17.661], [2.408, 2.2, 14.168], [10.446, 0.695, 22.161], [0.426, 9.355, 18.175], [9.376, 9.295, 19.546], [6.157, 9.579, 19.568], [6.637, 7.69, 23.684], [6.172, 4.154, 18.331], [3.917, 0.197, 17.236], [7.784, 9.443, 23.255], [3.668, 2.498, 19.598], [10.326, 0.774, 19.956], [9.594, 1.748, 17.663], [2.534, 5.942, 23.255], [6.311, 9.441, 21.869], [2.533, 2.443, 23.263], [9.072, 4.194, 23.632], [1.523, 3.037, 17.771], [1.38, 0.692, 23.687], [4.35, 1.046, 15.538], [2.659, 4.289, 19.783], [2.125, 6.764, 18.941], [7.098, 5.91, 18.046], [9.071, 0.691, 23.633], [9.691, 5.461, 17.767], [5.088, 4.196, 20.031], [3.889, 6.074, 19.536], [6.629, 0.692, 23.684], [4.552, 5.493, 17.7], [3.822, 0.695, 23.632], [1.383, 4.196, 23.69], [10.449, 7.694, 22.156], [8.599, 2.204, 19.389], [10.178, 5.557, 15.83], [10.448, 4.191, 22.164], [7.818, 0.311, 19.541], [9.039, 5.944, 21.672], [9.076, 7.696, 23.625], [3.791, 5.939, 21.672], [2.533, 9.446, 23.253], [3.789, 2.447, 21.677], [5.196, 4.188, 22.163], [3.708, 5.589, 14.291], [6.313, 5.938, 21.873], [1.096, 4.825, 18.654], [7.693, 8.149, 19.449], [1.626, 6.642, 12.909], [5.054, 7.727, 19.957], [8.152, 4.914, 13.367], [4.516, 2.688, 17.814], [3.531, 8.715, 17.357], [0.057, 7.924, 15.823], [3.103, 3.632, 15.964], [5.232, 10.039, 12.258], [5.92, 7.62, 16.664], [4.46, 1.359, 13.521], [0.967, 10.164, 14.332], [6.289, 5.568, 13.483], [1.928, 4.195, 11.91], [4.928, 3.385, 14.103], [7.074, 9.628, 13.26], [8.639, 4.062, 15.046], [8.072, 1.71, 15.736], [4.014, 7.744, 12.98], [2.748, 0.851, 18.879], [1.49, 5.876, 16.774], [1.866, 0.206, 16.442], [0.677, 2.872, 13.538], [2.99, 10.222, 13.203]]}, "structure_after_r2SCAN": {"cell_angstrom": [10.5, 10.5, 29.0], "elements": "O O O O Si O Si O O O O O Si O O Si Si Si O Si Si O O O Si O Si O O Si O O O Si O O O O O Si Si O O Si O O O O O Si Si O O O O O O Si Si O Si O O O Si Si O O Si O O Si O Hf Hf O O O O O O O O O O O O Hf O O Hf Hf O O O Hf Hf O O Hf O Hf Hf O Hf Hf Hf Hf O O Hf O Hf O O O O O O O O O O Hf O O O O Hf Hf Hf Hf O O O O Hf O Hf O O Hf O O O Zr O O O Pr O Pr Zr Pr O O O Zr O Pr O O O O Zr O", "tags": "0100111100100001010001101111000100100000111011001000101111110001101011012121122222111221122212221112111211211122221211112111212221121222222121111111111111111111111111", "positions_angstrom": [[7.958, 3.794, 7.671], [8.389, 6.753, 10.396], [5.118, 6.359, 5.37], [9.864, 5.05, 6.12], [2.909, 9.705, 9.554], [0.826, 2.768, 9.791], [3.425, 3.734, 11.116], [6.492, 8.488, 14.412], [9.252, 0.925, 7.822], [0.346, 1.408, 5.689], [4.418, 4.884, 11.72], [6.62, 9.999, 7.684], [1.799, 3.466, 8.633], [5.679, 4.941, 7.459], [5.818, 0.955, 5.512], [0.971, 5.523, 11.887], [1.825, 1.175, 6.366], [8.023, 8.333, 10.167], [1.164, 7.209, 6.577], [4.845, 2.131, 6.062], [5.746, 4.946, 5.827], [6.571, 3.486, 9.735], [8.314, 1.488, 10.056], [1.703, 10.051, 6.372], [0.975, 1.274, 10.462], [6.418, 8.484, 9.901], [8.033, 3.097, 10.399], [7.944, 3.416, 11.991], [5.318, 7.782, 7.7], [0.31, 5.913, 7.151], [3.46, 8.271, 6.026], [10.476, 0.102, 9.961], [8.858, 8.914, 8.851], [5.643, 9.071, 8.634], [9.117, 9.457, 14.269], [2.117, 8.838, 8.451], [7.311, 4.863, 5.362], [4.976, 3.59, 5.31], [1.847, 2.175, 7.654], [2.095, 8.552, 6.852], [9.528, 5.847, 9.668], [6.71, 1.065, 13.851], [2.364, 7.965, 14.916], [9.296, 1.217, 6.192], [2.376, 0.659, 9.947], [3.142, 3.856, 9.498], [4.357, 10.012, 8.951], [9.771, 6.56, 8.177], [9.086, 4.296, 9.868], [6.4, 3.652, 8.143], [5.002, 7.804, 6.1], [8.697, 2.614, 5.616], [0.464, 6.038, 10.451], [8.28, 0.032, 5.643], [8.283, 9.169, 11.503], [7.703, 4.175, 19.521], [3.137, 8.837, 10.89], [9.071, 0.177, 9.21], [8.988, 8.173, 15.269], [10.223, 4.909, 12.719], [6.719, 10.214, 6.047], [3.318, 1.574, 5.789], [5.481, 2.404, 7.572], [8.752, 6.692, 14.497], [2.93, 7.057, 13.749], [8.514, 4.124, 6.174], [3.922, 2.335, 11.668], [6.064, 8.851, 5.422], [4.893, 4.896, 13.278], [8.177, 8.447, 16.605], [1.253, 4.799, 7.884], [3.958, 9.247, 12.229], [6.317, 2.448, 21.598], [1.745, 7.914, 17.021], [7.782, 2.446, 22.99], [10.107, 7.486, 19.754], [10.231, 4.109, 19.735], [1.064, 5.949, 21.601], [1.064, 9.453, 21.597], [1.066, 2.452, 21.607], [9.04, 9.462, 21.4], [3.828, 7.702, 23.356], [7.296, 2.58, 17.604], [0.788, 1.359, 12.048], [0.893, 4.175, 15.015], [6.634, 4.194, 23.42], [3.791, 9.463, 21.401], [0.927, 0.935, 17.88], [5.142, 0.783, 19.784], [3.826, 4.2, 23.367], [5.204, 7.697, 21.891], [7.786, 5.946, 22.989], [10.2, 1.6, 14.5], [1.389, 7.701, 23.41], [9.042, 2.45, 21.408], [5.198, 0.699, 21.89], [8.534, 6.082, 19.241], [5.78, 9.832, 17.439], [2.5, 2.277, 14.07], [10.448, 0.702, 21.892], [0.435, 9.364, 17.911], [9.378, 9.302, 19.263], [6.214, 9.646, 19.344], [6.639, 7.697, 23.416], [6.181, 4.16, 18.113], [3.945, 0.16, 17.07], [7.786, 9.45, 22.986], [3.535, 2.61, 19.31], [10.37, 0.755, 19.706], [9.742, 1.939, 17.465], [2.536, 5.949, 22.986], [6.313, 9.448, 21.601], [2.535, 2.45, 22.995], [9.074, 4.201, 23.364], [1.761, 3.033, 17.786], [1.382, 0.699, 23.419], [4.42, 1.025, 15.404], [2.642, 4.421, 19.684], [2.126, 6.824, 18.769], [7.098, 5.921, 17.748], [9.073, 0.698, 23.365], [9.724, 5.518, 17.624], [5.062, 4.232, 19.772], [3.913, 6.128, 19.297], [6.631, 0.699, 23.416], [4.541, 5.514, 17.44], [3.824, 0.702, 23.363], [1.386, 4.203, 23.421], [10.451, 7.702, 21.888], [8.691, 2.329, 19.18], [10.189, 5.588, 15.707], [10.45, 4.198, 21.896], [7.888, 0.332, 19.244], [9.041, 5.952, 21.404], [9.078, 7.703, 23.357], [3.794, 5.947, 21.404], [2.535, 9.454, 22.985], [3.791, 2.454, 21.409], [5.198, 4.195, 21.895], [3.705, 5.666, 14.203], [6.315, 5.945, 21.604], [1.112, 4.871, 18.525], [7.702, 8.111, 19.249], [1.703, 6.69, 12.724], [5.082, 7.747, 19.69], [8.157, 4.98, 13.276], [4.546, 2.742, 17.61], [3.577, 8.656, 17.107], [0.02, 7.717, 15.738], [3.142, 3.795, 15.871], [5.347, 10.071, 12.155], [5.951, 7.641, 16.519], [4.542, 1.425, 13.449], [1.032, 10.225, 14.156], [6.295, 5.648, 13.402], [1.958, 4.2, 11.838], [4.954, 3.475, 14.051], [7.186, 9.733, 13.178], [8.611, 4.105, 14.947], [8.167, 1.843, 15.585], [4.106, 7.811, 12.95], [2.782, 0.813, 18.685], [1.577, 5.828, 16.622], [1.914, 0.185, 16.256], [0.763, 2.91, 13.467], [3.1, 10.297, 13.109]]}, "notes_on_the_results": {"known_limit": "Where our DFT code holds a lanthanide's 4f shell in the core, it uses pslibrary's PAW files with an added f projector. That projector was set by agreement with VASP, so a repeat in VASP isn't wholly independent. "}, "run_times": ["melt and quench of 2 cells with the learned potential PET-MAD, 64 runs (166 atoms): 2,256 to 5,454 s each on 4 vCPUs (AMD EPYC, Intel Xeon).", "r²SCAN relaxation in our DFT code, 128 runs (166 atoms): 138 to 1,035 s each on 16 vCPUs (AMD EPYC, Intel Xeon).", "HSE06 single point in our DFT code, 4 runs (166 atoms): 427 to 1,024 s each on 16 vCPUs (AMD EPYC, Intel Xeon)."]}